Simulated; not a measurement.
{"formula": "Cs3ClF6", "space_group": "Immm", "property": "orbital make-up of the electronic states", "method": {"name": "r²SCAN, with Löwdin's projections of the states", "program": "our DFT code", "known_error": "In our tests on 61 crystals, our DFT code and VASP agreed within 0.05 eV on a centre and 1 point on a share nine times in ten, but another choice of orbitals often changes a share by 10 to 60% of itself, and typically moves a centre by 0.1 eV, or by 0.3 for an early metal's d and 0.7 for a metal's p."}, "notes": ["Our DFT code projects the states on free atoms' orbitals, made orthogonal by Löwdin's method, and our own script averages over energy, so counts and shares are approximate.", "A shell's centre is the mean energy of the middle 80% of its filled states, over all its element's atoms, and its marks are the means around their 10% and 90% points. Its count includes its share of the bonds, so a formally empty shell has one too.", "What a shell has below the lowest energy that is counted, as in the 2s bands of N, O and F, is left out, so its count can be short.", "Energies are from the valence-band top, and states are counted down to −12 eV, or −17 for Cs 5p. A shell may have gaps between its marks, so its centre is a mean and needn't be a level. Weight in a distant band can pull a mark far out, and the centre too.", "The shares of the highest filled and the lowest empty state are means over any states that are degenerate with them. Those within 0.3 eV can differ, since a flatter band nearby can outweigh that state.", "The rest of the states lies in shells that aren't named, such as most elements' outer s, or in no orbital, as between the atoms. Most metals' empty p shells aren't projected on, so their neighbours' counts and shares take in part of that weight.", "The empty d shell of Cs isn't projected on, so the other atoms' shares take in part of that weight.", "These states are calculated without spin–orbit coupling, which would split Cs 5p.", "The remaining notes are on the crystal's structure and ground state.", "The gap of a halide in r²SCAN is typically 25 to 35% too narrow, by our tests."], "structure": {"cell": {"a": 4.996, "b": 6.051, "c": 15.019}, "sites": [["Cs", "2a", 0, 0, 0], ["Cs", "4j", 0.5, 0, 0.2785], ["Cl", "2c", 0.5, 0.5, 0], ["F", "4i", 0, 0, 0.1886], ["F", "8l", 0, 0.2124, 0.4149]], "relaxed_in": "r²SCAN", "starting_structure": "a calculated one from the Alexandria database"}, "values": {"filled_shells": {"Cs 5p": {"electrons_per_atom": 5.9, "centre_eV": -5.7, "lower_mark_eV": -6.3, "upper_mark_eV": -4.9}, "Cl 3p": {"electrons_per_atom": 3.5, "centre_eV": -6.25, "lower_mark_eV": -8.3, "upper_mark_eV": -1.7}, "F 2p": {"electrons_per_atom": 5.6, "centre_eV": -2.66, "lower_mark_eV": -6.2, "upper_mark_eV": -0.2}}, "shares_within_0.3_eV_of_the_valence_band_top_percent": {"F 2p": 93, "the rest": 7}, "shares_within_0.3_eV_of_the_conduction_band_bottom_percent": {"Cl 3p": 52, "F 2p": 42, "the rest": 6}, "shares_of_the_highest_filled_state_percent": {"F 2p": 92, "the rest": 8}, "shares_of_the_lowest_empty_state_percent": {"Cl 3p": 50, "F 2p": 40, "the rest": 10}}, "ground_state": {"method": "r²SCAN", "program": "our DFT code", "energy_above_hull_meV_per_atom": 16, "magnetic_order": "none"}, "notes_on_the_results": {"notes": ["The highest energy at which Cs 5p holds most of the states is −5.02 eV, and the next band begins 0.25 eV above that.", "The remaining notes are on the crystal's structure and ground state.", "The crystal's relaxation began in space group P2_1/c with 20 atoms in the primitive cell, and ended within 0.03 Å of the higher symmetry of space group Immm."]}, "run_times": {"this_property": ["Our DFT code, r²SCAN single point with density of states (10 atoms, 6×6×6 k-mesh, 12×12×12 k-mesh for the density of states): 11 s on 16 vCPUs (AMD EPYC)."]}}